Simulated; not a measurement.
{"formula": "Pd(AsF6)2", "space_group": "P-1", "property": "electric field gradients and quadrupole couplings", "method": {"name": "r²SCAN+rVV10", "program": "dft", "known_error": "In our tests on 74 crystals, none a known magnet or with a U, 83 quadrupole couplings lay typically 10% from the measured ones, but small ones can be far off, and in four salts with nearly degenerate d orbitals Fe's Mössbauer splittings were mostly 1.6 to 3 times too large."}, "notes": ["The gradients are for atoms at rest. Vzz is the tensor's principal value of largest size. A coupling is the size of eQVzz/h, for the isotope's tabulated quadrupole moment Q (Stone, IAEA, INDC(NDS)-0833, 2021). A site's number counts its element's sites in the structure's order.", "The gradients are those of the magnetic state, whose order, uneven filling of the orbitals or slight distortion can give a site a gradient or an asymmetry that the structure's symmetry forbids. Where it makes a site's atoms differ, the largest is given. An NQR line leaves out the hyperfine field of that order, which would split it.", "The remaining notes are on the crystal's structure and ground state.", "Without a U, the gap in r²SCAN+rVV10 of a compound with moments on an open d shell can be several times too narrow.", "r²SCAN+rVV10 can choose the wrong magnetic order, or give one to a crystal that really has none."], "caution": "Some of these results are doubtful; see the notes after them.", "structure": {"cell": {"a": 4.863, "b": 5.332, "c": 8.385, "alpha": 105.23, "beta": 90.36, "gamma": 117.65}, "sites": [["Pd", "1a", 0, 0, 0], ["As", "2i", 0.2461, 0.487, 0.7352], ["F", "2i", -0.0205, 0.2812, 0.8583], ["F", "2i", 0.0201, 0.732, 0.4386], ["F", "2i", 0.0624, 0.716, 0.7803], ["F", "2i", 0.4203, 0.2711, 0.721], ["F", "2i", 0.4872, 0.2767, 0.357], ["F", "2i", 0.5082, 0.2775, 0.0643]], "relaxed_in": "r²SCAN+rVV10", "starting_structure": "a calculated one from the Materials Cloud three-dimensional crystals database, as copied in the data set Massive Atomic Diversity"}, "values": {"sites": {"Pd": {"Vzz_1e21_V_per_m2": null}, "As": {"Vzz_1e21_V_per_m2": 2.91, "asymmetry": 0.24, "Vzz_axis": "at 59° to its shortest bond (to F)", "isotope": "75As", "quadrupole_coupling_size_MHz": 21.9, "highest_NQR_line_MHz": 11.1}, "F1": {"Vzz_1e21_V_per_m2": 19.1, "asymmetry": 0.32}, "F2": {"Vzz_1e21_V_per_m2": 22.1, "asymmetry": 0.01}, "F3": {"Vzz_1e21_V_per_m2": 20.1, "asymmetry": 0.27}, "F4": {"Vzz_1e21_V_per_m2": 21.2, "asymmetry": 0.02}, "F5": {"Vzz_1e21_V_per_m2": 21.5, "asymmetry": 0.03}, "F6": {"Vzz_1e21_V_per_m2": 18.2, "asymmetry": 0.34}}}, "ground_state": {"method": "r²SCAN+rVV10", "program": "dft", "energy_above_hull_meV_per_atom": 0, "magnetic_order": "antiferromagnetic"}, "notes_on_the_results": {"notes": ["In 10²¹ V/m², Vzz comes out as −0.53 (asymmetry 0.99) at Pd. That isn't given as a value, since it's what is left of large parts that cancel, on which our codes have disagreed.", "By Löwdin's projections, As's p orbital along the axis of Vzz holds 0.56 electrons, and the two across it 0.56 each on average. These counts move charge from anions to cations, so they compare only between sites with like neighbours, and to about 0.03 electron. So small an imbalance says little about the gradient.", "Where the asymmetry is near 1, Vzz's sign and axis say little."]}, "run_times": {"this_property": ["r²SCAN+rVV10 single point with electric field gradients (30 atoms, 128 k-points, spin-polarised): 2.0 min on 16 vCPUs (AMD EPYC).", "r²SCAN+rVV10 single point (30 atoms, 128 k-points, spin-polarised): 2.2 min on 16 vCPUs (AMD EPYC).", "Together these used 67 vCPU-minutes."]}}